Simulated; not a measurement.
{"formula": "Y2Ni5Zn5", "space_group": "Pmmm", "property": "electric field gradients and quadrupole couplings", "method": {"name": "r²SCAN", "program": "our DFT code", "known_error": "In our tests on 74 crystals, 83 quadrupole couplings of various elements lay typically 10% from the measured ones, and within 25% four times in five, though small ones can be far off."}, "notes": ["The gradients are for atoms at rest. Vzz is the tensor's principal value of largest size. A coupling is the size of eQVzz/h, for the isotope's tabulated quadrupole moment Q (Stone, IAEA, INDC(NDS)-0833, 2021). A site's number counts its element's sites in the structure's order."], "caution": "Some of these results are doubtful; see the notes after them.", "structure": {"cell": {"a": 4.018, "b": 5.062, "c": 8.671}, "sites": [["Y", "1a", 0, 0, 0], ["Y", "1g", 0, 0.5, 0.5], ["Ni", "1d", 0.5, 0, 0.5], ["Ni", "2q", 0, 0, 0.3396], ["Ni", "2r", 0, 0.5, 0.1666], ["Zn", "1f", 0.5, 0.5, 0], ["Zn", "4v", 0.5, 0.2474, 0.2557]], "relaxed_in": "r²SCAN", "starting_structure": "a guess, made by putting other elements into another crystal's structure, and relaxing or resizing it with learned potentials"}, "values": {"sites": {"Y1": {"Vzz_1e21_V_per_m2": 11.0, "asymmetry": 0.17}, "Y2": {"Vzz_1e21_V_per_m2": 11.2, "asymmetry": 0.17}, "Ni1": {"Vzz_1e21_V_per_m2": -2.36, "asymmetry": 0.89, "isotope": "61Ni", "quadrupole_coupling_size_MHz": 9.24, "highest_NQR_line_MHz": 5.19}, "Ni2": {"Vzz_1e21_V_per_m2": 2.15, "asymmetry": 0.16, "isotope": "61Ni", "quadrupole_coupling_size_MHz": 8.41, "highest_NQR_line_MHz": 4.22}, "Ni3": {"Vzz_1e21_V_per_m2": 1.96, "asymmetry": 0.11, "isotope": "61Ni", "quadrupole_coupling_size_MHz": 7.69, "highest_NQR_line_MHz": 3.85}, "Zn1": {"Vzz_1e21_V_per_m2": 6.1, "asymmetry": 0.72, "Vzz_axis": "along b", "isotope": "67Zn", "quadrupole_coupling_size_MHz": 18.0, "highest_NQR_line_MHz": 4.99}, "Zn2": {"Vzz_1e21_V_per_m2": 6.43, "asymmetry": 0.21, "Vzz_axis": "at 67° to its shortest bond (to Ni)", "isotope": "67Zn", "quadrupole_coupling_size_MHz": 19.0, "highest_NQR_line_MHz": 5.64}}}, "ground_state": {"method": "r²SCAN", "program": "our DFT code", "energy_above_hull_meV_per_atom": 1, "magnetic_order": "none"}, "notes_on_the_results": {"notes": ["The gradient at Ni1, Ni2 and Ni3 is less sure than the known error says. In our repeats of gradients over 0.3 × 10²¹ V/m² that passed our other checks, our DFT code's and VASP's sizes differed by over a quarter at 17 of 48 sites of Ni and 12 of 44 of Ir, against 4% of all others.", "At Y1, Y2, Ni1, Ni2 and Ni3, a coarser mesh of k-points may change the gradient by up to a quarter, or by 0.04 × 10²¹ V/m² where it is small.", "Where the asymmetry is near 1, Vzz's sign and axis say little."]}, "run_times": {"this_property": ["Our DFT code, r²SCAN single point with electric field gradients (12 atoms, 1,080 k-points): 25 s on 16 vCPUs (AMD EPYC).", "Our DFT code, r²SCAN single point with electric field gradients (12 atoms, 504 k-points): 27 s on 4 vCPUs (AMD EPYC).", "Together these used 8.5 vCPU-minutes."]}}